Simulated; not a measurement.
{"formula": "Sc2Nb3Si3", "space_group": "Amm2", "property": "Bader charges", "method": {"name": "r²SCAN, with Bader's analysis of the density", "program": "our DFT code", "known_error": "In our tests on over 100 crystals, our DFT code's and VASP's mean charges of an element differed by 0.01 e in the median, and by about 0.3 e at most, in perchlorates, where our DFT code's match a calculation with all the electrons."}, "notes": ["Sites are numbered by element in the order of the structure's list, and are given only where an element's atoms differ by 0.05 e or more.", "A Bader charge is not an oxidation state: in a salt it's usually smaller, and in an alloy it also counts how the atoms share the space.", "Our own script averages the atoms' charges, and gives any maximum of the density on a bond between two like atoms of a non-metal or metalloid to those atoms.", "Electrons between the atoms, as in an electride, count as an atom's unless the density has a maximum there."], "values": {"mean_charges_e": {"Sc": 1.45, "Nb": 0.61, "Si": -1.58}, "charges_of_unlike_sites_e": {"Nb1": 0.46, "Nb2": 0.69, "Si1": -1.73, "Si2": -1.47, "Si3": -1.6, "Si4": -1.54}, "mean_basin_volumes_Å3": {"Sc": 11.6, "Nb": 17.0, "Si": 21.4}}, "structure": {"cell": {"a": 5.346, "b": 13.473, "c": 7.69}, "sites": [["Sc", "2a", 0, 0, 0], ["Sc", "2b", 0.5, 0, 0.4932], ["Sc", "4d", 0, 0.1256, 0.3691], ["Nb", "4e", 0.5, 0.1321, 0.111], ["Nb", "8f", 0.2496, 0.1668, 0.7438], ["Si", "2a", 0, 0, 0.6405], ["Si", "2b", 0.5, 0, 0.8554], ["Si", "4d", 0, 0.197, 0.0459], ["Si", "4e", 0.5, 0.1957, 0.438]], "relaxed_in": "r²SCAN", "starting_structure": "a calculated one from the Materials Project"}, "ground_state": {"method": "r²SCAN", "program": "our DFT code", "energy_above_hull_meV_per_atom": 25, "magnetic_order": "none"}, "run_times": {"this_property": ["Our DFT code, r²SCAN single point with Bader charges (16 atoms, 320 k-points): 26 s on 16 vCPUs (AMD EPYC)."]}}